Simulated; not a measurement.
{"formula": "Cs2CdSnSe4", "space_group": "I-42m", "property": "effective masses", "method": {"name": "r²SCAN+rVV10 without spin–orbit coupling or phonons, as the bare bands' conductivity masses, averaged over each edge's carriers at 300 K", "program": "The DFT code and BoltzTraP2 26.3.1", "known_error": "In our tests against HSE06 with spin–orbit coupling, r²SCAN's mean masses were 8% off for the electrons of 12 semiconductors and 13% off for the holes of nine, which were mostly too light."}, "notes": ["A carrier's mass is the harmonic mean over directions.", "The distance to the next band is the least at one k-point, among the states within 0.1 eV of the edge.", "Spin–orbit coupling on its heavy atoms can change the masses markedly.", "Spin–orbit coupling splits a degenerate valence top, and can make the holes' density-of-states mass lighter.", "The remaining notes are on the crystal's structure and ground state.", "The gap in r²SCAN+rVV10 is typically 20 to 30% too narrow, by our tests.", "With spin–orbit coupling a gap in r²SCAN+rVV10 is usually too narrow, so it needn't be nearer the real one than the gap without."], "structure": {"cell": {"a": 8.569, "c": 7.143}, "sites": [["Cs", "4c", 0, 0.5, 0], ["Cd", "2a", 0, 0, 0], ["Sn", "2b", 0, 0, 0.5], ["Se", "8i", 0.1596, 0.1596, 0.2657]], "relaxed_in": "r²SCAN+rVV10", "starting_structure": "a calculated one, made by putting other elements into a structure from the Materials Project or the Crystallography Open Database and relaxing it with the learned potential PET-OMat"}, "values": {"electron_mass_mₑ": 0.41, "electron_masses_by_direction_mₑ": {"in the ab plane": 0.53, "along c": 0.28}, "electron_density_of_states_mass_mₑ": 0.44, "effective_density_of_conduction_states_at_300_K_per_cm3": 7.4e+18, "conduction_bottom_at": "Γ", "distance_to_the_next_conduction_band_eV": 1.44, "hole_mass_mₑ": 1.1, "hole_masses_by_direction_mₑ": {"in the ab plane": 1.1, "along c": 1.2}, "hole_density_of_states_mass_mₑ": 1.9, "effective_density_of_valence_states_at_300_K_per_cm3": 6.5e+19, "valence_top_at": "Γ", "distance_to_the_next_valence_band_eV": 0.0}, "ground_state": {"method": "r²SCAN+rVV10", "program": "dft", "energy_above_hull_meV_per_atom": 0, "magnetic_order": "none"}, "notes_on_the_results": {"notes": ["Two bands meet at the valence top, to within 5 meV."]}, "run_times": {"this_property": ["r²SCAN+rVV10 single point with band energies, 2 runs (8 atoms, 32 k-points): 18 s (bands at 27 k-points) and 37 s (bands at 50 k-points) on 4 vCPUs (Intel Xeon).", "r²SCAN+rVV10 single point with band energies, 4 runs (8 atoms, 32 k-points): from 19 s (bands at 126 k-points) to 40 s (bands at 320 k-points) on 16 vCPUs (Intel Xeon), summing to 2.0 min.", "BoltzTraP2, band interpolation and Boltzmann transport (8 atoms, 4 bands, 340 irreducible k-points): 10 s on 4 vCPUs (AMD EPYC).", "Together these used 36 vCPU-minutes."]}}